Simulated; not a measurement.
{"formula": "Zr7As2P2", "space_group": "Imm2", "property": "plasma frequency and Fermi velocity", "method": {"name": "r²SCAN", "program": "The DFT code and BoltzTraP2 26.3.1", "known_error": "In our tests on 28 metals, its plasma frequencies missed the measured ones by 13% in the median and were mostly too high, most of all in the magnets Fe and FeSn, at 1.7 and 2.6 times the measured."}, "notes": ["BoltzTraP2 interpolated the bands from 181 irreducible k-points. The sums over the Fermi surface are at 300 K, without spin–orbit coupling. The plasma frequency is Drude's, unscreened. All electrons are taken to have one mean free path λ, which isn't calculated. Correlations that make electrons heavier are left out."], "values": {"plasma_frequency_eV": 2.41, "rms_fermi_velocity_1e5_m_per_s": 3.05, "resistivity_times_mean_free_path_1e-16_ohm_m2": 27.0, "lowest_plasma_frequency_eV": 1.71, "highest_plasma_frequency_eV": 2.93, "resistivity_times_mean_free_path_along_best_axis_1e-16_ohm_m2": 18.3, "resistivity_times_mean_free_path_along_worst_axis_1e-16_ohm_m2": 46.9}, "structure": {"cell": {"a": 3.66, "b": 14.045, "c": 8.356}, "sites": [["Zr", "2a", 0, 0, 0], ["Zr", "4d", 0, 0.117, 0.4068], ["Zr", "4d", 0, 0.3218, 0.6165], ["Zr", "4d", 0, 0.3524, 0.2349], ["As", "2a", 0, 0, 0.6699], ["As", "2b", 0, 0.5, 0.7536], ["P", "4d", 0, 0.2454, 0.9198]], "relaxed_in": "r²SCAN", "starting_structure": "a calculated one from the Alexandria database"}, "ground_state": {"method": "r²SCAN", "program": "dft", "energy_above_hull_meV_per_atom": 19, "magnetic_order": "none"}, "notes_on_the_results": {"notes": ["The plasma frequency is 2.93 eV along a, 2.43 along c and 1.71 along b, with a root mean square of 2.41. On their own k-mesh, these sums have 0.47 states per eV and atom at the Fermi level.", "The resistivity times λ is 18.3 × 10⁻¹⁶ Ω m² along a, 28.4 along c and 46.9 along b, with a harmonic mean of 27.0."]}, "run_times": {"this_property": ["r²SCAN single point with band energies, 3 runs (11 atoms, 225 k-points): from 10 s (bands at 76 k-points) to 35 s (bands at 320 k-points) on 16 vCPUs (AMD EPYC), summing to 68 s.", "BoltzTraP2, band interpolation and Boltzmann transport, 2 runs (11 atoms, 6 bands): 3 s (76 irreducible k-points) and 3 s (181 irreducible k-points) on 4 vCPUs (AMD EPYC).", "Together these used 19 vCPU-minutes."]}}